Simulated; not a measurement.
{"formula": "Ti2FeCoSb2", "space_group": "R3m", "property": "magnetic moments under pressure", "method": {"name": "r²SCAN, from cells of slightly less and more volume with the shape and atoms relaxed, at 0 K", "program": "dft", "known_error": "In our tests of r²SCAN on three strongly magnetic metals, the net moment's fall with pressure was within 12% of the measured one in two of them, but three times too small in YFe₂, and in 29 crystals whose d ln m/d ln V was 1 or more, another meta-GGA found no magnetic order in half, and typically differed by a factor of two in the rest."}, "notes": ["The values leave out spin–orbit coupling.", "The remaining notes are on the crystal's structure and ground state.", "r²SCAN puts the magnetic metals Cr, Fe and Co too low in energy beside many of their compounds, so one that has been made can seem unstable, most of all where that element is among its competing phases.", "r²SCAN can give a metal moments that are too large, or that the real one lacks, and can choose the wrong order."], "values": {"log_moment_slope_with_log_volume": 3.87, "hydrostatic_bulk_modulus_GPa": 128}, "structure": {"cell": {"a": 4.172, "c": 20.605}, "sites": [["Ti", "3a", 0, 0, 0], ["Ti", "3a", 0, 0, 0.5024], ["Fe", "3a", 0, 0, 0.1272], ["Co", "3a", 0, 0, 0.6263], ["Sb", "3a", 0, 0, 0.2519], ["Sb", "3a", 0, 0, 0.7494]], "relaxed_in": "r²SCAN", "starting_structure": "a calculated one, made by putting other elements into a structure from the Materials Project or the Crystallography Open Database and relaxing it with the learned potential PET-OMat"}, "ground_state": {"method": "r²SCAN", "program": "dft", "energy_above_hull_meV_per_atom": 33, "magnetic_order": "ferrimagnetic"}, "notes_on_the_results": {"notes": ["With 2% less and more volume (steps of 0.02 in ln V), and the shape and atoms relaxed, in the same magnetic order, the pressure changes by +2.70 and −2.43 GPa, which is a bulk modulus of 128 GPa. Each 1% of volume changes a by 0.34% and c by 0.33%.", "The integral of the spin density's size, which is 0.51 μB per atom, changes by −7.15% when squeezed and by +8.32% when stretched, so d ln m/d ln V is 3.87. The net moment changes by 0.000 and −0.001 μB per formula unit."]}, "run_times": {"this_property": ["r²SCAN relaxation in a fixed cell, 5 runs (6 atoms, 864 k-points, spin-polarised): from 17 s (1 step) to 34 s (4 steps) on 16 vCPUs (AMD EPYC), summing to 2.0 min."]}}